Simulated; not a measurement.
{"formula": "KTlTiF6", "space_group": "P312", "property": "orbital make-up of the electronic states", "method": {"name": "r²SCAN, with Löwdin's projections of the states", "program": "our DFT code", "known_error": "In our tests on 61 crystals, our DFT code and VASP agreed within 0.05 eV on a centre and 1 point on a share nine times in ten, but another choice of orbitals often changes a share by 10 to 60% of itself, and typically moves a centre by 0.1 eV, or by 0.3 for an early metal's d and 0.7 for a metal's p."}, "notes": ["Our DFT code projects the states on free atoms' orbitals, made orthogonal by Löwdin's method, and our own script averages over energy, so counts and shares are approximate.", "A shell's centre is the mean energy of the middle 80% of its filled states, over all its element's atoms, and its marks are the means around their 10% and 90% points. Its count includes its share of the bonds, so a formally empty shell has one too.", "What a shell has below the lowest energy that is counted, as in the 2s bands of N, O and F, is left out, so its count can be short.", "Energies are from the valence-band top, and states are counted down to −12 eV, or −17 for K 3p and Tl 6s. A shell may have gaps between its marks, so its centre is a mean and needn't be a level. Weight in a distant band can pull a mark far out, and the centre too.", "The shares of the highest filled and the lowest empty state are means over any states that are degenerate with them. Those within 0.3 eV can differ, since a flatter band nearby can outweigh that state.", "The rest of the states lies in shells that aren't named, such as most elements' outer s, or in no orbital, as between the atoms. Most metals' empty p shells aren't projected on, so their neighbours' counts and shares take in part of that weight.", "These states are calculated without spin–orbit coupling, which would split Tl 6p.", "The remaining notes are on the crystal's structure and ground state.", "The gap of a halide in r²SCAN is typically 25 to 35% too narrow, by our tests."], "values": {"filled_shells": {"K 3p": {"electrons_per_atom": 6.0, "centre_eV": -10.31, "lower_mark_eV": -10.4, "upper_mark_eV": -10.3}, "Tl 6s": {"electrons_per_atom": 1.9, "centre_eV": -1.39, "lower_mark_eV": -4.2, "upper_mark_eV": -0.2}, "Tl 6p": {"electrons_per_atom": 0.3, "centre_eV": -2.87, "lower_mark_eV": -4.0, "upper_mark_eV": -1.9}, "Ti 3d": {"electrons_per_atom": 1.7, "centre_eV": -3.58, "lower_mark_eV": -4.1, "upper_mark_eV": -3.0}, "F 2p": {"electrons_per_atom": 5.6, "centre_eV": -2.44, "lower_mark_eV": -3.8, "upper_mark_eV": -1.4}}, "shares_within_0.3_eV_of_the_valence_band_top_percent": {"Tl 6s": 55, "F 2p": 41, "Ti 3d": 1, "the rest": 3}, "shares_within_0.3_eV_of_the_conduction_band_bottom_percent": {"Ti 3d": 81, "F 2p": 15, "Tl 6p": 1, "the rest": 3}, "shares_of_the_highest_filled_state_percent": {"Tl 6s": 53, "F 2p": 46, "the rest": 1}, "shares_of_the_lowest_empty_state_percent": {"Ti 3d": 80, "F 2p": 12, "Tl 6p": 6, "the rest": 2}}, "structure": {"cell": {"a": 6.212, "c": 5.147}, "sites": [["K", "1a", 0, 0, 0], ["Tl", "1d", "1/3", "2/3", 0.5], ["Ti", "1e", "2/3", "1/3", 0], ["F", "6l", 0.4173, 0.0842, 0.7936]], "relaxed_in": "r²SCAN", "starting_structure": "a calculated one from the Alexandria database"}, "ground_state": {"method": "r²SCAN", "program": "our DFT code", "energy_above_hull_meV_per_atom": 50, "magnetic_order": "none"}, "notes_on_the_results": {"notes": ["The highest energy at which K 3p holds most of the states is −10.27 eV, and the next band begins 1.90 eV above that."]}, "run_times": {"this_property": ["Our DFT code, r²SCAN single point with density of states (9 atoms, 5×5×5 k-mesh, 11×11×11 k-mesh for the density of states): 15 s on 16 vCPUs (Intel Xeon)."]}}